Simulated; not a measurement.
{"formula": "AuSn4", "space_group": "I4_1/a", "property": "optical response and colour of a metal", "method": {"name": "r²SCAN", "program": "dft", "known_error": "In our tests on 21 metals, its reflectance near 633 nm missed the measured one by 4 percentage points in the median, but by 19 to 28 in copper, TiN and AuAl₂, and in an earlier test by 38 in VN."}, "notes": ["The spectrum is that of independent particles, without local fields or spin–orbit coupling. The free electrons' damping isn't calculated, but taken as 0.1 eV. The transitions between bands are smeared by 0.1 eV, and their lifetimes, which would smooth peaks and dips, are left out.", "A reflectance is a flat surface's at normal incidence, and the colour is that of its mirror reflection in daylight. They and ε are means over polarisations. The film is free-standing and has that mean ε, and the sunlight is AM1.5G. The sphere is far smaller than the wavelength, and a value for a range is a mean over photon energy.", "r²SCAN puts the filled d bands of Au too high, so any transitions from them begin too low, in a true metal by some tenths of an eV.", "The lowest plasmon is taken as the first energy at which ε₁ rises through zero with an ε₂ under 2, or under 5 if that zero is sharp. The strongest peak of energy loss can lie far higher. Over 8 eV ε₁ often grazes zero, so the plasmon can be many eV wide, and another zero could have counted. Its energy hasn't been tested against measurement.", "The remaining notes are on the crystal's structure and ground state.", "r²SCAN puts grey tin, the reference for Sn, about 0.1 eV per atom too far below white tin, the metal (against the real difference in Mehl et al., arXiv:2010.07168). So a metal's formation energy can be about 0.1 eV too high for each Sn atom, as our fit to measured intermetallics also finds, with a wide scatter. That changes its energy above the hull only where elemental Sn is a competing phase."], "caution": "The crystal's structure or ground state is in some doubt; see the notes after the results.", "structure": {"origin_choice": 2, "cell": {"a": 6.309, "c": 13.118}, "sites": [["Au", "4a", 0, 0.25, 0.125], ["Sn", "16f", 0.186, 0.0258, 0.7171]], "relaxed_in": "r²SCAN", "starting_structure": "a calculated one from the Alexandria database"}, "values": {"unscreened_plasma_energy_of_free_electrons_eV": 6.17, "least_unscreened_plasma_energy_over_polarisations_eV": 6.04, "polarisation_of_plasmon_and_onset": "none, as they are those of the mean ε", "lowest_plasmon_eV": 13.07, "interband_onset_eV": null, "reflectance_percent": {"450 nm": 76, "550 nm": 77, "633 nm": 78, "650 nm": 78}, "permittivity_at_633_nm": {"ε1": -26, "ε2": 27}, "interband_ε2": {"0.5 eV": 120, "0.75 eV": 98, "1 eV": 88, "1.25 eV": 54, "1.5 eV": 42, "2 eV": 25, "3 eV": 12, "5 eV": 3.1}, "plasmonic_quality_−ε1/ε2_at_633_nm": 0.98, "colour_CIELAB": {"L*": 90, "a*": 1, "b*": 1, "C*": 1}, "sunlight_absorbed_by_an_opaque_piece_percent": 21, "daylight_through_a_10_nm_film_percent": 14, "width_of_hyperbolic_range_eV": 0.0, "absorption_of_a_small_sphere_in_water_um2_per_um3": {"400 to 700 nm": 8.5, "700 to 1350 nm": 1.9}, "mean_interband_ε2_from_800_to_2500_nm": 77}, "ground_state": {"method": "r²SCAN", "program": "dft", "energy_above_hull_meV_per_atom": 135, "magnetic_order": "none"}, "notes_on_the_results": {"notes": ["The free electrons' plasma energy is 6.17 eV (6.0 across c and 6.4 along c). With the transitions between bands, the lowest plasmon lies at 13.07 eV, where the mean ε₁ rises through zero and ε₂, with the free electrons' part, is 0.50.", "The mean ε₂ of the transitions between bands is already over 1 at 0.3 eV, the lowest energy that is looked at, so no onset is given. A clear window, in which it stays under 1 just above the plasmon, is looked for only where the plasmon lies under 5 eV.", "At 633 nm, depending on the polarisation, it reflects 77% across c and 80% along c, a contrast of 3 points.", "The absorption of a small sphere of it in water has no strong, clear peak between 0.5 and 5 eV, but rises to 96 μm² per μm³ by 5 eV. The sphere's plasmon needs ε₁ near −3.5 and a small ε₂.", "The remaining notes are on the crystal's structure and ground state.", "Another structure of this formula, one from the Materials Project in space group Ccce, lies 48 meV per atom below the crystal."]}, "run_times": {"this_property": ["r²SCAN single point with independent-particle optics (10 atoms, 245 k-points, 72 empty bands): 28 min on 4 vCPUs (AMD EPYC)."]}}